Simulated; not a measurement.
{"formula": "BaPd4As2", "space_group": "Cmmm", "property": "optical response and colour of a metal", "method": {"name": "r²SCAN", "program": "dft", "known_error": "In our tests on 21 metals, its reflectance near 633 nm missed the measured one by 4 percentage points in the median, but by 19 to 28 in copper, TiN and AuAl₂, and in an earlier test by 38 in VN."}, "notes": ["The spectrum is that of independent particles, without local fields or spin–orbit coupling. The free electrons' damping isn't calculated, but taken as 0.1 eV. The transitions between bands are smeared by 0.1 eV, and their lifetimes, which would smooth peaks and dips, are left out.", "A reflectance is a flat surface's at normal incidence, and the colour is that of its mirror reflection in daylight. They and ε are means over polarisations. The film is free-standing and has that mean ε, and the sunlight is AM1.5G. The sphere is far smaller than the wavelength, and a value for a range is a mean over photon energy.", "The lowest plasmon is taken as the first energy at which ε₁ rises through zero with an ε₂ under 2, or under 5 if that zero is sharp. The strongest peak of energy loss can lie far higher. Over 8 eV ε₁ often grazes zero, so the plasmon can be many eV wide, and another zero could have counted. Its energy hasn't been tested against measurement."], "values": {"unscreened_plasma_energy_of_free_electrons_eV": 4.22, "least_unscreened_plasma_energy_over_polarisations_eV": 3.37, "polarisation_of_plasmon_and_onset": "along a", "lowest_plasmon_eV": 11.41, "interband_onset_eV": null, "reflectance_percent": {"450 nm": 43, "550 nm": 45, "633 nm": 44, "650 nm": 44}, "permittivity_at_633_nm": {"ε1": 1.1, "ε2": 12}, "interband_ε2": {"0.5 eV": 29, "0.75 eV": 23, "1 eV": 19, "1.25 eV": 15, "1.5 eV": 13, "2 eV": 12, "3 eV": 9.2, "5 eV": 5.4}, "colour_CIELAB": {"L*": 73, "a*": -1, "b*": 2, "C*": 2}, "sunlight_absorbed_by_an_opaque_piece_percent": 48, "daylight_through_a_10_nm_film_percent": 36, "width_of_hyperbolic_range_eV": 0.0, "absorption_of_a_small_sphere_in_water_um2_per_um3": {"400 to 700 nm": 21, "700 to 1350 nm": 9.2}, "mean_interband_ε2_from_800_to_2500_nm": 19}, "structure": {"cell": {"a": 4.483, "b": 14.028, "c": 4.517}, "sites": [["Ba", "2a", 0, 0, 0], ["Pd", "4i", 0, 0.311, 0], ["Pd", "4j", 0, 0.1896, 0.5], ["As", "4j", 0, 0.3816, 0.5]], "relaxed_in": "r²SCAN", "starting_structure": "a calculated one from the Alexandria database"}, "ground_state": {"method": "r²SCAN", "program": "dft", "energy_above_hull_meV_per_atom": 37, "magnetic_order": "none"}, "notes_on_the_results": {"notes": ["The free electrons' plasma energy is 4.22 eV (4.9 along a, 3.4 along b and 4.2 along c). The plasmon is given for light polarised along a, where the crystal conducts best. That polarisation's ε₁ first rises through zero at 4.14 eV, but with an ε₂ of 4.3 that is too damped to count as a plasmon. With such a loss a zero counts only if its width is under a fifth of its energy, and this one's width is 2.21 eV. The lowest zero that is sharp, or has little loss, is the plasmon at 11.41 eV.", "For light polarised along a, the ε₂ of the transitions between bands is already over 1 at 0.3 eV, the lowest energy that is looked at, so no onset is given. A clear window, in which it stays under 1 just above the plasmon, is looked for only where the plasmon lies under 5 eV.", "At 633 nm, by axis, ε is −3.4 + 13i along a, 3.7 + 10i along b and 3.1 + 13i along c. Depending on the polarisation, it reflects 53% along a, 38% along b and 42% along c, a contrast of 15 points.", "Between 0.5 and 5 eV, a small sphere of it in water absorbs with its most prominent peak at 4.08 eV, where its cross-section for each volume is 59 μm² per μm³ and ε is −0.91 + 4.3i for the polarisation that absorbs most. The sphere's plasmon needs ε₁ near −3.5 and a small ε₂.", "From 1.51 eV to 4.21 eV, ε₁ is negative for one polarisation and positive for another, and that is the widest of several such stretches. But to count as hyperbolic it has to be larger in size than ε₂ in both, and no such range is 0.05 eV wide. Within that stretch it comes nearest at 3.76 eV, where ε is −0.63 + 5.6i along a, 2.3 + 7.1i along b and −1.9 + 5.3i along c."]}, "run_times": {"this_property": ["r²SCAN single point with independent-particle optics (7 atoms, 400 k-points, 100-point k-mesh for the optics, 125 bands, k·p interpolation between the k-points): 93 s on 4 vCPUs (AMD EPYC)."]}}